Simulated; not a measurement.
{"formula": "BeIn2Se4", "space_group": "I-42m", "property": "band gap", "method": {"name": "HSE06, without phonons or spin–orbit coupling, but for the values that name the coupling", "program": "dft", "known_error": "In our tests on 150 semiconductors to which it gave 1 to 4 eV, HSE06 missed the measured gap by 0.3 eV on average, and was up to about 1 eV too narrow in ionic ones."}, "notes": ["The change that spin–orbit coupling makes to the gap is from HSE06 made self-consistent with it.", "In our tests on 16 gaps under 4 eV, HSE06 with the coupling was 0.2 eV narrower than measured on average, and it can be 1 eV narrower in an ionic crystal."], "values": {"band_gap_eV": 1.99, "gap_type": "direct", "valence_top_at": "Γ", "conduction_bottom_at": "Γ", "least_direct_gap_eV": 1.99, "band_gap_with_spin_orbit_eV": 1.84, "least_direct_gap_with_spin_orbit_eV": 1.84}, "structure": {"cell": {"a": 5.781, "c": 10.726}, "sites": [["Be", "2a", 0, 0, 0], ["In", "4d", 0, 0.5, 0.25], ["Se", "8i", 0.2413, 0.2413, 0.1011]], "relaxed_in": "r²SCAN+rVV10", "starting_structure": "a calculated one, made by putting other elements into a structure from the Materials Project or the Crystallography Open Database and relaxing it with the learned potential PET-OMat"}, "ground_state": {"method": "r²SCAN+rVV10", "program": "dft", "energy_above_hull_meV_per_atom": 0, "band_gap_eV": 1.54, "magnetic_order": "none"}, "run_times": {"this_property": ["HSE06 single point with band energies (7 atoms, 75 k-points, bands at 4 k-points): 17 s on 16 vCPUs (Intel Xeon 6975P-C).", "r²SCAN+SOC single point with band energies (7 atoms, 32 k-points, with a search for the band edges over many further k-points): 16 s on 16 vCPUs (Intel Xeon).", "HSE06+SOC single point (7 atoms, 75 k-points): 76 s on 16 vCPUs (Intel Xeon).", "r²SCAN single point, 2 runs (7 atoms): 10 s (75 k-points) and 14 s (245 k-points) on 4 vCPUs (Intel Xeon).", "r²SCAN single point with band energies, 2 runs (7 atoms, 75 k-points): 7 s (bands at 3 k-points) and 16 s (bands at 38 k-points) on 4 vCPUs (Intel Xeon).", "Together these used 32 vCPU-minutes."]}}